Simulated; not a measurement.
{"formula": "TiAuSi", "space_group": "Pnma", "property": "orbital make-up of the electronic states", "method": {"name": "r²SCAN, with Löwdin's projections of the states", "program": "our DFT code", "known_error": "In our tests on 61 crystals, our DFT code and VASP agreed within 0.05 eV on a centre and 1 point on a share nine times in ten, but another choice of orbitals often changes a share by 10 to 60% of itself, and typically moves a centre by 0.1 eV, or by 0.3 for an early metal's d and 0.7 for a metal's p."}, "notes": ["Our DFT code projects the states on free atoms' orbitals, made orthogonal by Löwdin's method, and our own script averages over energy, so counts and shares are approximate.", "A shell's centre is the mean energy of the middle 80% of its filled states, over all its element's atoms, and its marks are the means around their 10% and 90% points. Its count includes its share of the bonds, so a formally empty shell has one too.", "Energies are from the Fermi level, and states are counted down to −12 eV, or −17 for Ti 3d and Si 3p. A shell may have gaps between its marks, so its centre is a mean and needn't be a level. Weight in a distant band can pull a mark far out, and the centre too.", "Densities of states are of both spins, and are converged to about 5%, except beside narrow peaks and in dips. Those at the Fermi level are averaged over about 0.1 eV, so beside a steep edge they take in its tail.", "The rest of the states lies in shells that aren't named, such as most elements' outer s, or in no orbital, as between the atoms. Most metals' empty p shells aren't projected on, so their neighbours' counts and shares take in part of that weight.", "These states are calculated without spin–orbit coupling, which would split Au 5d."], "structure": {"cell": {"a": 6.432, "b": 3.895, "c": 7.535}, "sites": [["Ti", "4c", 0.0206, 0.25, 0.1745], ["Au", "4c", 0.1623, 0.25, 0.5732], ["Si", "4c", 0.2593, 0.25, 0.8824]], "relaxed_in": "r²SCAN", "starting_structure": "a calculated one from the Alexandria database"}, "values": {"filled_shells": {"Ti 3d": {"electrons_per_atom": 3.0, "centre_eV": -1.8, "lower_mark_eV": -6.0, "upper_mark_eV": -0.2}, "Au 5d": {"electrons_per_atom": 9.5, "centre_eV": -6.3, "lower_mark_eV": -7.8, "upper_mark_eV": -4.1}, "Si 3p": {"electrons_per_atom": 3.3, "centre_eV": -4.22, "lower_mark_eV": -7.7, "upper_mark_eV": -1.3}}, "states_at_the_fermi_level_per_eV_per_atom": 0.61, "mean_states_per_eV_per_atom_in_ranges_from_the_fermi_level": {"−1.5 to 0 eV": 0.53, "−0.3 to 0 eV": 0.74, "0 to 0.3 eV": 0.62, "0 to 1.5 eV": 0.78}, "shares_at_the_fermi_level_percent": {"Ti 3d": 79, "Au 5d": 7, "Si 3p": 6, "the rest": 8}, "states_at_the_fermi_level_per_eV_per_atom_of_its_element": {"Ti 3d": 1.43, "Au 5d": 0.12, "Si 3p": 0.11}}, "ground_state": {"method": "r²SCAN", "program": "our DFT code", "energy_above_hull_meV_per_atom": 48, "magnetic_order": "none"}, "notes_on_the_results": {"notes": ["Within 1.5 eV of the Fermi level the density of states, per eV and atom and averaged over about 0.1 eV, is highest (1.29) at +1.05 eV. Within 1.5 eV of the Fermi level it is lowest (0.34) at −0.55 eV."]}, "run_times": {"this_property": ["Our DFT code, r²SCAN single point with density of states (12 atoms, 270 k-points, 1,530-point k-mesh for the density of states): 25 s on 16 vCPUs (AMD EPYC)."]}}